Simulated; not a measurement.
{"material": "amorphous Sb₂₈Ge₂₄Te₂₆S₂₂", "family": "selector and phase-change alloys", "design": {"base": "Sb", "second": "Te", "second_percent": 26, "third": "S", "third_percent": 22, "fourth": "Ge", "fourth_percent": 24}, "nominal_atomic_percent": {"Ge": 24.0, "S": 22.0, "Sb": 28.0, "Te": 26.0}, "method": "One cell of this glass, which learned potentials quenched from the melt and DFT then relaxed. One cell's values scatter about the glass's. The melts were cooled under a load, which was chosen to bring six trial glasses near their measured densities. So fast a quench leaves more disorder than a real glass has, and the composition may really crystallise or unmix. VASP then calculated the cells in r²SCAN+rVV10 at one k-point, without spin. A cell counts as relaxed if no force is over 0.15 eV/Å. A learned potential proposes how the ions follow a strain or a field, and directions in which it slides are pinned. That can leave one cell's modulus a fifth too high. The moduli are Voigt's averages, an upper bound. Neighbours are counted within 0.4 Å of the sum of their covalent radii but not across four-membered rings, and their means are over the atoms. The mean bond length averages each kind of bond's median. The formation energy is from the elements' crystals and molecules, whose runs had their own cutoff and k-meshes, with no correction. The electrons' responses are plain r²SCAN's. The spectrum is of independent electrons on a finer mesh, with the empty bands raised by HSE06's shift. Tauc's line is fitted where α is 100,000 to 400,000 per cm. The index is at 1550 nm, from that spectrum alone. The index leaves out the defects' absorption, below the Tauc gap or under 0.25 eV in r²SCAN. A nearly gapless cell's index can be a fifth from the others'.", "check_against_measurements": {"summary": "Against measurements on chalcogenide films and glasses, this method's mean error, and its root-mean-square error in a change, were: density 3% low and 4% (32 cases, and 1 with no value); Young's modulus 14% low and 20% (32 cases); index 7% high and 11% (18 cases); dielectric constant κ 4% high and 24% (8 cases, and 2 with no value); Tauc gap 22% low and 29% (27 cases). Over amorphous materials of all sorts, they were 1% high and 2% for 50 bond lengths, and 1% high and 13% for 53 coordination numbers. Between like materials the Tauc gap did no better than predicting no change. There were too few cases to judge dielectric constant κ. No formation energy or thermal conductivity was compared.", "properties": {"density": {"bar": "met", "least_change_taken_as_resolved": "10%"}, "Young's modulus": {"bar": "missed, with an error in a change of 20%, against a bar of 13% and 44% for predicting no change", "least_change_taken_as_resolved": "22%"}, "refractive index": {"bar": "missed, with an error in a change of 11%, against a bar of 3.5% and 22% for predicting no change", "least_change_taken_as_resolved": "13%"}, "mean bond length": {"bar": "missed, with an error in a change of 2.7% among films, against a bar of 2% and 22% for predicting no change", "least_change_taken_as_resolved": "4%"}, "mean coordination number": {"bar": "missed, with an error in a change of 13% (15% among films), against a bar of 10% and 69% for predicting no change", "least_change_taken_as_resolved": "17%"}}, "failed": {"Tauc gap, between like materials": "an error in a change of 29%, against a bar of 9% and 24% for predicting no change"}}, "doubts": ["Its gap in r²SCAN is under 0.25 eV on the spectrum's finer mesh, and defect levels often inflate such a cell's ε∞, which here is 16.4."], "atoms_in_the_cell": {"Ge": 24, "S": 22, "Sb": 28, "Te": 26}, "density_g_per_cm3": 5.058, "youngs_modulus_gpa": 29.626, "mean_coordination": 2.86, "mean_bond_length_angstrom": 2.651, "formation_energy_ev_per_atom": -0.039, "static_dielectric_constant": 29.52, "refractive_index": 4.282, "tauc_gap_ev": 0.674, "bulk_modulus_gpa": 17.987, "shear_modulus_gpa": 12.087, "electronic_dielectric_constant": 16.435, "hse06_gap_between_levels_at_gamma_ev": 0.533, "failures": [], "structure_from_the_learned_potential": {"cubic_cell_side_angstrom": 14.369, "positions_angstrom": {"Ge": [[1.776, 3.955, 2.844], [10.516, 13.278, 2.04], [14.104, 9.781, 8.137], [8.283, 10.251, 1.65], [8.129, 6.127, 7.214], [1.397, 4.544, 6.263], [5.548, 11.781, 13.315], [11.377, 3.99, 7.743], [4.932, 0.103, 9.009], [7.941, 4.757, 10.331], [1.942, 13.608, 13.489], [11.203, 3.363, 10.205], [4.683, 3.58, 10.82], [6.915, 9.194, 6.668], [4.894, 13.157, 5.508], [6.926, 13.272, 2.015], [4.954, 1.734, 1.692], [2.969, 11.133, 7.549], [8.869, 12.373, 5.106], [13.342, 10.324, 4.834], [2.004, 9.736, 13.559], [0.753, 7.614, 2.049], [3.448, 5.569, 3.643], [2.603, 2.369, 1.121]], "S": [[12.367, 9.533, 6.829], [14.171, 9.209, 13.559], [6.094, 4.468, 9.171], [3.361, 0.234, 12.047], [5.637, 8.452, 4.955], [13.175, 9.92, 10.147], [7.511, 5.386, 12.448], [8.935, 8.255, 6.412], [4.739, 13.903, 2.184], [2.312, 7.518, 3.878], [6.779, 11.275, 3.082], [11.288, 7.998, 11.915], [9.261, 6.196, 9.309], [8.963, 2.751, 10.546], [11.87, 7.847, 1.297], [0.703, 11.799, 7.859], [9.275, 10.135, 9.224], [8.433, 8.007, 2.502], [0.894, 2.973, 4.714], [0.247, 5.302, 1.879], [3.468, 13.496, 7.374], [2.652, 7.807, 0.356]], "Sb": [[8.618, 3.338, 13.436], [0.236, 0.98, 0.208], [0.107, 6.846, 5.7], [14.329, 2.433, 12.085], [3.235, 11.761, 0.564], [12.093, 11.697, 0.44], [4.567, 1.869, 5.497], [4.429, 8.732, 1.87], [4.646, 7.365, 11.833], [1.466, 0.484, 10.456], [11.609, 3.397, 1.492], [12.56, 13.803, 12.967], [1.491, 13.288, 3.935], [7.763, 13.353, 13.783], [1.226, 4.972, 12.788], [10.733, 7.809, 3.476], [10.653, 1.066, 5.736], [0.547, 3.944, 8.714], [6.464, 2.86, 3.579], [13.123, 1.915, 7.224], [5.779, 11.625, 10.624], [7.135, 6.672, 4.255], [13.654, 12.901, 5.759], [13.709, 7.926, 11.489], [10.302, 6.991, 13.956], [5.495, 5.968, 2.01], [10.162, 11.977, 10.566], [7.494, 9.236, 10.662]], "Te": [[8.194, 0.55, 3.666], [1.689, 8.123, 7.632], [9.615, 10.918, 13.193], [6.86, 11.82, 6.932], [6.647, 1.216, 7.225], [0.458, 12.333, 11.781], [7.847, 13.617, 10.513], [9.002, 4.465, 1.765], [12.127, 0.85, 9.617], [10.825, 10.629, 3.835], [0.381, 11.614, 1.959], [5.757, 8.115, 8.739], [12.344, 0.201, 3.59], [10.493, 13.044, 7.133], [2.995, 9.514, 11.145], [4.045, 4.865, 6.124], [3.157, 11.133, 4.785], [6.212, 1.637, 13.714], [6.35, 9.311, 14.145], [10.537, 1.053, 0.268], [2.821, 5.616, 10.461], [9.948, 4.627, 5.704], [11.758, 4.618, 13.287], [3.581, 4.311, 14.061], [3.278, 2.318, 8.873], [12.972, 6.07, 8.179]]}}, "structure_relaxed_by_dft": {"cubic_cell_side_angstrom": 14.443, "positions_angstrom": {"Ge": [[1.785, 3.991, 2.743], [10.59, 13.037, 2.083], [14.265, 9.816, 8.216], [8.364, 10.355, 1.625], [7.993, 6.212, 7.358], [1.303, 4.637, 6.128], [5.485, 11.89, 13.36], [11.282, 4.005, 7.809], [5.032, 0.235, 9.079], [7.918, 4.769, 10.434], [1.859, 13.676, 13.505], [11.203, 3.572, 10.333], [4.673, 3.531, 10.883], [7.029, 9.248, 6.759], [5.072, 13.262, 5.632], [6.859, 13.349, 2.01], [4.92, 1.7, 1.707], [3.128, 11.165, 7.682], [8.983, 12.665, 5.086], [13.473, 10.331, 4.89], [1.966, 9.748, 13.614], [0.761, 7.687, 1.987], [3.441, 5.591, 3.612], [2.595, 2.364, 1.023]], "S": [[12.485, 9.661, 6.941], [14.25, 9.084, 13.613], [6.092, 4.464, 9.246], [3.297, 0.096, 11.985], [5.726, 8.599, 4.98], [13.296, 9.792, 10.22], [7.484, 5.336, 12.57], [9.022, 8.223, 6.428], [4.687, 13.962, 2.309], [2.282, 7.533, 3.895], [6.963, 11.415, 3.175], [11.439, 7.81, 12.004], [9.224, 6.241, 9.407], [8.992, 2.776, 10.575], [11.927, 7.846, 1.359], [0.833, 11.818, 7.964], [9.431, 10.146, 9.257], [8.503, 8.08, 2.53], [0.831, 3.04, 4.619], [0.256, 5.374, 1.819], [3.619, 13.538, 7.5], [2.721, 7.871, 0.344]], "Sb": [[8.665, 3.277, 13.5], [0.112, 1.045, 0.09], [0.123, 7.019, 5.58], [0.011, 2.477, 12.052], [3.047, 11.807, 0.602], [12.183, 11.639, 0.325], [4.501, 1.839, 5.501], [4.45, 8.826, 1.909], [4.682, 7.378, 11.861], [1.389, 0.437, 10.413], [11.468, 3.315, 1.741], [12.451, 13.897, 13.061], [1.637, 13.351, 4.135], [7.766, 13.414, 13.883], [1.307, 4.984, 12.883], [10.758, 7.853, 3.534], [10.96, 1.485, 5.112], [0.352, 4.038, 8.541], [6.432, 2.863, 3.618], [13.132, 1.985, 7.261], [5.991, 11.743, 10.678], [7.157, 6.762, 4.297], [13.768, 12.911, 5.807], [13.845, 7.786, 11.53], [10.437, 6.86, 14.077], [5.5, 6.077, 2.028], [10.416, 11.901, 10.642], [7.641, 9.32, 10.737]], "Te": [[8.196, 0.606, 3.659], [1.698, 8.087, 7.643], [9.807, 10.828, 13.259], [7.152, 11.923, 6.994], [6.638, 1.352, 7.195], [0.296, 12.414, 11.853], [8.144, 13.623, 10.62], [8.911, 4.533, 1.693], [12.193, 0.997, 9.753], [10.92, 10.685, 3.979], [0.489, 11.735, 2.108], [5.78, 8.243, 8.887], [12.65, 14.291, 3.383], [10.315, 14.054, 7.042], [3.073, 9.605, 11.248], [3.976, 4.852, 6.105], [3.306, 11.176, 4.899], [6.167, 1.502, 13.77], [6.377, 9.431, 14.284], [10.442, 0.975, 0.447], [2.855, 5.622, 10.553], [9.588, 4.384, 5.896], [11.825, 4.411, 13.522], [3.715, 4.334, 14.113], [3.225, 2.308, 8.913], [12.872, 6.158, 8.049]]}}, "run_times": ["melt and quench on a learned NEP in LAMMPS, and an anneal on PET-MAD-S 1.6, 6 runs (100 atoms): 959 to 1,276 s each on 4 vCPUs (AMD EPYC).", "r²SCAN+rVV10 relaxation in VASP, 6 runs (100 atoms): 801 to 1,742 s each on 16 vCPUs (AMD EPYC, Intel Xeon).", "r²SCAN response to a field in VASP, 3 runs (100 atoms): 1,562 to 3,584 s each on 16 vCPUs (AMD EPYC, Intel Xeon).", "r²SCAN+rVV10 force constants in VASP, 3 runs (100 atoms): 493 to 848 s each on 16 vCPUs (AMD EPYC, Intel Xeon).", "r²SCAN+rVV10 elastic constants in VASP, 6 runs (100 atoms): 999 to 1,289 s each on 16 vCPUs (AMD EPYC, Intel Xeon).", "HSE06 levels in VASP, 4 runs (100 atoms): 136 to 181 s each on 16 vCPUs (AMD EPYC, Intel Xeon).", "r²SCAN optical spectrum in VASP, 4 runs (100 atoms): 513 to 1,584 s each on 16 vCPUs (AMD EPYC).", "r²SCAN response to a field in VASP, with no result: 13,401 s on 16 vCPUs (AMD EPYC)."]}